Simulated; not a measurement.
{"formula": "Li2BiInSe4", "space_group": "P2/m", "property": "relaxed structure and formation energy", "method": {"name": "r²SCAN", "program": "dft", "known_error": "On compounds other than oxides and halides in our tests, it missed measured formation enthalpies by 0.06 eV per atom and volumes by 1.6% on average. Its competing phases and elements may have used any of our builds. Put on one zero, their energies agreed within 0.13 meV per atom in nine of ten, but about one magnetic run in fifty ended in another state."}, "notes": ["A learned potential took the relaxation's first steps, and DFT finished it. No distortion of lower symmetry was looked for, except any that an order of spins or orbitals brings, so the crystal may be unstable against one.", "The values with spin–orbit coupling rest on a further run, with no atom moved. All the others leave it out. In our tests on four compounds of Pb, formation energies lay 0.12 eV per atom below measured enthalpies on average without the coupling, and 0.03 below with it.", "The hull is built from a list of measured and predicted phases of these elements, in the same method. Most of those were relaxed by a learned potential and then loosely by DFT, which in a few left the potential's cell as it was.", "Without spin–orbit coupling, which lowers free atoms of Tl, Pb, Bi and Po, the cohesive energy is too high.", "A label such as Li1 counts that element's sites, in the structure's order.", "Our list of phases has no other structure of this formula, so none was compared."], "caution": "Some of these results are doubtful; see the notes after them.", "structure": {"cell": {"a": 6.955, "b": 4.022, "c": 6.974, "beta": 109.28}, "sites": [["Li", "1a", 0, 0, 0], ["Li", "1f", 0, 0.5, 0.5], ["Bi", "1e", 0.5, 0.5, 0], ["In", "1g", 0.5, 0, 0.5], ["Se", "2m", 0.2414, 0, 0.735], ["Se", "2n", 0.2527, 0.5, 0.2654]], "relaxed_in": "r²SCAN", "before_relaxation": {"source": "a calculated one from the Alexandria database", "space_group": "P2/m", "cell": {"a": 6.98, "b": 4.049, "c": 7.008, "beta": 109.39}, "sites": [["Li", "1a", 0, 0, 0], ["Li", "1f", 0, 0.5, 0.5], ["Bi", "1e", 0.5, 0.5, 0], ["In", "1g", 0.5, 0, 0.5], ["Se", "2m", 0.2387, 0, 0.7353], ["Se", "2n", 0.2502, 0.5, 0.2639]]}}, "values": {"formation_energy_eV_per_atom": -0.891, "energy_above_hull_meV_per_atom": 45, "cohesive_energy_eV_per_atom": 3.13, "band_gap_eV": 0.83, "gap_is_direct": false, "least_direct_gap_eV": 1.49, "density_g_per_cm3": 5.89, "volume_Å3_per_atom": 23.02, "magnetic_order": "none", "formation_energy_with_spin_orbit_eV_per_atom": -0.85, "band_gap_with_spin_orbit_eV": 0.8, "least_direct_gap_with_spin_orbit_eV": 1.4, "dimensions_of_bonding": 3, "is_polar": false, "nearest_neighbours_Å": {"Li–Se": 2.77, "In–Se": 2.8, "Bi–Se": 2.91}, "neighbours": {"Li1": "6 Se (2 at 2.88 and 4 at 2.90 Å) [LiSe₆ octahedron]", "Li2": "6 Se (2 at 2.77 and 4 at 2.78 Å) [LiSe₆ octahedron]", "Bi": "6 Se (2 at 2.91 and 4 at 2.92 Å) [BiSe₆ octahedron]", "In": "6 Se at 2.80 Å [InSe₆ octahedron]", "Se1": "3 Li (2 at 2.78 and 1 at 2.88 Å), 1 In at 2.80 Å and 2 Bi at 2.92 Å", "Se2": "3 Li (1 at 2.77 and 2 at 2.90 Å), 2 In at 2.80 Å and 1 Bi at 2.91 Å"}, "lowest_mixture_of_other_formulas": [{"formula": "LiBiSe2", "space_group": "R-3m", "share_of_atoms": 0.5, "formation_energy_eV_per_atom": -0.82, "structure_is_by_analogy": true}, {"formula": "LiInSe2", "space_group": "I-42d", "share_of_atoms": 0.5, "formation_energy_eV_per_atom": -1.051, "structure_is_from": "the Materials Project"}], "energy_above_that_mixture_meV_per_atom": 45}, "notes_on_the_results": {"notes": ["Through its 6 Se, Li1 shares edges with 6 Li, 4 Bi and 2 In, and corners with 6 In. Through its 6 Se, Li2 shares edges with 6 Li, 2 Bi and 4 In, and corners with 6 Bi. Through its 6 Se, Bi shares edges with 6 Li, 2 Bi and 4 In, and corners with 6 Li. Through its 6 Se, In shares edges with 6 Li, 4 Bi and 2 In, and corners with 6 Li.", "The formation energy is relative to bcc Li, rhombohedral Bi, tetragonal In and trigonal Se.", "No moments survive from a start with parallel spins.", "The band gap is indirect, from a point near k = (0, 0.16, 0.5) to the zone-boundary point k = (0.5, 0.5, −0.5). The least direct gap lies at the zone-boundary point k = (0.5, 0.5, −0.5). Here k is in the reciprocal axes of the conventional cell.", "Spin–orbit coupling narrows the gap in r²SCAN little, if at all. In our tests on such compounds of Pb, Bi or Po, that gap was typically 20 to 30% narrower than HSE06's, which may itself be too wide."]}, "run_times": {"relaxation_and_ground_state": ["The learned potential PET-MAD, first guess at the structure, which DFT may not use (8 atoms): 14 s on 4 vCPUs (AMD EPYC).", "r²SCAN single point, 3 runs (8 atoms): from 9 s (54 k-points) to 27 s (224 k-points) on 4 vCPUs (Intel Xeon), summing to 48 s.", "r²SCAN relaxation (8 atoms, 120 k-points, 5 steps): 10 s on 16 vCPUs (Intel Xeon).", "r²SCAN single point with band energies (8 atoms, 120 k-points, bands at 218 k-points): 16 s on 16 vCPUs (Intel Xeon).", "r²SCAN single point with band energies, 2 runs (8 atoms, 120 k-points): 18 s (bands at 45 k-points) and 20 s (bands at 37 k-points) on 4 vCPUs (Intel Xeon).", "r²SCAN+SOC single point with band energies (8 atoms, 54 k-points, bands at 14 k-points): 17 s on 16 vCPUs (Intel Xeon).", "Together these used 18 vCPU-minutes."]}}